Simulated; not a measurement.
{"formula": "CaMg9Pt2", "space_group": "I4_1/amd", "property": "plasma frequency and Fermi velocity", "method": {"name": "r²SCAN", "program": "The DFT code and BoltzTraP2 26.3.1", "known_error": "In our tests on 28 metals, its plasma frequencies missed the measured ones by 13% in the median and were mostly too high, most of all in the magnets Fe and FeSn, at 1.7 and 2.6 times the measured."}, "notes": ["BoltzTraP2 interpolated the bands from 1881 irreducible k-points. The sums over the Fermi surface are at 300 K, without spin–orbit coupling. The plasma frequency is Drude's, unscreened. All electrons are taken to have one mean free path λ, which isn't calculated. Correlations that make electrons heavier are left out."], "structure": {"origin_choice": 2, "cell": {"a": 11.663, "c": 7.55}, "sites": [["Ca", "4a", 0, 0.75, 0.125], ["Mg", "4b", 0, 0.25, 0.375], ["Mg", "32i", 0.1226, 0.0525, 0.1936], ["Pt", "8d", 0, 0, 0.5]], "relaxed_in": "r²SCAN", "starting_structure": "a calculated one from the Alexandria database"}, "values": {"plasma_frequency_eV": 3.66, "rms_fermi_velocity_1e5_m_per_s": 4.5, "resistivity_times_mean_free_path_1e-16_ohm_m2": 17.9, "lowest_plasma_frequency_eV": 3.37, "highest_plasma_frequency_eV": 3.8, "resistivity_times_mean_free_path_along_best_axis_1e-16_ohm_m2": 17.1, "resistivity_times_mean_free_path_along_worst_axis_1e-16_ohm_m2": 19.8}, "ground_state": {"method": "r²SCAN", "program": "dft", "energy_above_hull_meV_per_atom": 61, "magnetic_order": "none"}, "notes_on_the_results": {"notes": ["The plasma frequency is 3.80 eV in the ab plane and 3.37 along c, with a root mean square of 3.66. On their own k-mesh, these sums have 0.54 states per eV and atom at the Fermi level.", "The resistivity times λ is 17.1 × 10⁻¹⁶ Ω m² in the ab plane and 19.8 along c, with a harmonic mean of 17.9."]}, "run_times": {"this_property": ["r²SCAN single point with band energies, 12 runs (24 atoms, 96 k-points): from 10 s (bands at 51 k-points) to 1.7 min (bands at 714 k-points) on 16 vCPUs, summing to 11 min.", "BoltzTraP2, band interpolation and Boltzmann transport, 6 runs (24 atoms, 10 bands): from 2 s (26 irreducible k-points) to 26 s (1,881 irreducible k-points) on 4 vCPUs (Intel Xeon), summing to 46 s.", "Together these used 3.1 vCPU-hours."]}}